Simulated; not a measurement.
{"formula": "Fe8Co", "space_group": "I4/mmm", "property": "relaxed structure and formation energy", "method": {"name": "r²SCAN", "program": "dft", "known_error": "On magnetic metals in our tests, it missed measured formation enthalpies by 0.08 eV per atom and volumes by 2% on average. Its competing phases and elements may have used one too. Put on one zero, their energies agreed within 0.13 meV per atom in nine of ten, but about one magnetic run in fifty ended in another state."}, "notes": ["A learned potential took the relaxation's first steps, and DFT finished it. No distortion of lower symmetry was looked for, except any that an order of spins or orbitals brings, so the crystal may be unstable against one.", "The hull is built from a list of measured and predicted phases of these elements, in the same method. Most of those were relaxed by a learned potential and then loosely by DFT, which in a few left the potential's cell as it was.", "In our tests the cohesive energies of 22 transition metals missed by 0.4 eV per atom on average, and a compound carries its elements' errors in proportion.", "The states at the Fermi level are averaged over about 0.1 eV.", "A label such as Fe1 counts that element's sites, in the structure's order.", "The formation energy is relative to ferromagnetic bcc Fe and ferromagnetic fcc Co (lower in r²SCAN than its usual form).", "Our list of phases has no other structure of this formula, so none was compared.", "r²SCAN puts the magnetic metals Cr, Fe and Co too low in energy beside many of their compounds, so one that has been made can seem unstable, most of all where that element is among its competing phases. In our tests, the formation energies of CoSb, Co₂P, Zr₂Co, HfCo₂, FeGe, FeSi and Cr₃Si lay about 0.1 to 0.2 eV per atom above measured ones, but those of Pt's alloys with Cr or Fe (CrPt₃, FePt, FePt₃ and Fe₃Pt) lay about as far below.", "r²SCAN can give a metal moments that are too large, or that the real one lacks, and can choose the wrong order."], "values": {"formation_energy_eV_per_atom": -0.058, "energy_above_hull_meV_per_atom": 2, "cohesive_energy_eV_per_atom": 4.73, "band_gap_eV": 0.0, "states_at_fermi_level_per_eV_per_atom": 0.71, "unenhanced_sommerfeld_coefficient_mJ_per_K2_per_mol_of_atoms": 1.66, "density_g_per_cm3": 8.01, "volume_Å3_per_atom": 11.65, "magnetic_order": "ferromagnetic", "kind_of_order_is_decided_in_this_method": true, "net_moment_μB_per_formula_unit": 23.03, "dimensions_of_bonding": 3, "is_polar": false, "nearest_neighbours_Å": {"Fe–Co": 2.45, "Fe–Fe": 2.46}, "neighbours": {"Fe1": "2 Co at 2.45 Å and 12 Fe (6 at 2.48 to 2.52 and 6 at 2.83 to 2.88 Å)", "Fe2": "13 Fe (8 at 2.46 to 2.48 and 5 at 2.84 to 2.88 Å) and 1 Co at 2.87 Å", "Co": "12 Fe (8 at 2.45 and 4 at 2.87 Å) and 2 Co at 2.84 Å"}, "lowest_mixture_of_other_formulas": [{"formula": "Fe4Co", "space_group": "I4/mmm", "share_of_atoms": 0.556, "formation_energy_eV_per_atom": -0.109, "structure_is_from": "Alexandria"}, {"formula": "Fe", "share_of_atoms": 0.444}], "energy_above_that_mixture_meV_per_atom": 2}, "structure": {"cell": {"a": 8.588, "c": 2.843}, "sites": [["Fe", "8h", 0.3355, 0.3355, 0], ["Fe", "8i", 0.3344, 0, 0], ["Co", "2a", 0, 0, 0]], "relaxed_in": "r²SCAN", "before_relaxation": {"source": "a calculated one from the Alexandria database", "space_group": "I4/mmm", "cell": {"a": 8.556, "c": 2.833}, "sites": [["Fe", "8h", 0.3344, 0.3344, 0], ["Fe", "8i", 0.3338, 0, 0], ["Co", "2a", 0, 0, 0]]}}, "notes_on_the_results": {"notes": ["The relaxed crystal is itself among the listed phases, one from Alexandria."]}, "run_times": {"relaxation_and_ground_state": ["The learned potential PET-OMat, first guess at the structure, which DFT may not use (9 atoms): 12 s on 4 vCPUs (Intel Xeon).", "r²SCAN single point, 9 runs: from 6 s (9 atoms, 648 k-points, light settings) to 82 s (18 atoms, 384 k-points, spin-polarised) on 4 vCPUs, summing to 3.9 min.", "r²SCAN single point (18 atoms, 324 k-points, spin-polarised, light settings): 13 s on 16 vCPUs (AMD EPYC).", "r²SCAN single point, 2 runs (36 atoms, spin-polarised): 4 s (160 k-points, light settings) and 5 s (216 k-points) on one H100 GPU.", "r²SCAN relaxation, 2 runs (spin-polarised): 26 s (9 atoms, 375 k-points, 5 steps) and 33 s (18 atoms, 162 k-points, 6 steps) on 4 vCPUs.", "r²SCAN relaxation, 2 runs (36 atoms, spin-polarised): 7 s (90 k-points, 7 steps) and 8 s (216 k-points, 8 steps) on one H100 GPU.", "r²SCAN single point, with its SCF unconverged, 3 runs (spin-polarised, light settings): from 2.9 min to 3.9 min (both of those: 9 atoms, 648 k-points) on 4 vCPUs, summing to 10 min.", "r²SCAN single point, 4 runs (spin-polarised, light settings): from 73 s (9 atoms, 648 k-points) to 4.5 min (18 atoms, 324 k-points) on 16 vCPUs, summing to 8.7 min.", "r²SCAN single point with band energies (9 atoms, 768 k-points, bands at 230 k-points, spin-polarised): 47 s on 4 vCPUs (Intel Xeon 6975P-C).", "Together these used 3.5 vCPU-hours and 23 s of an H100."]}}